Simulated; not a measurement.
{"formula": "Ag2GeTe4", "space_group": "I-42m", "property": "relaxed structure and formation energy", "method": {"name": "r²SCAN+rVV10", "program": "dft"}, "notes": ["A learned potential took the relaxation's first steps, and DFT finished it. No distortion of lower symmetry was looked for, except any that an order of spins or orbitals brings, so the crystal may be unstable against one.", "The values with spin–orbit coupling rest on a further run, with no atom moved. All the others leave it out.", "The hull is built from a list of measured and predicted phases of these elements, in the same method. Most of those were relaxed by a learned potential and then loosely by DFT, which in a few left the potential's cell as it was.", "In our tests the cohesive energies of 22 transition metals missed by 0.4 eV per atom on average, and a compound carries its elements' errors in proportion.", "The states at the Fermi level are averaged over about 0.1 eV.", "The formation energy is relative to fcc Ag, diamond Ge and trigonal Te.", "Our list of phases has no other structure of this formula, so none was compared."], "caution": "Some of these results are doubtful; see the notes after them.", "values": {"formation_energy_eV_per_atom": 0.041, "energy_above_hull_meV_per_atom": 96, "cohesive_energy_eV_per_atom": 2.88, "band_gap_eV": 0.0, "states_at_fermi_level_per_eV_per_atom": 0.77, "unenhanced_sommerfeld_coefficient_mJ_per_K2_per_mol_of_atoms": 1.82, "density_g_per_cm3": 6.27, "volume_Å3_per_atom": 30.2, "magnetic_order": "none", "formation_energy_with_spin_orbit_eV_per_atom": 0.034, "band_gap_with_spin_orbit_eV": 0.0, "states_at_fermi_level_with_spin_orbit_per_eV_per_atom": 0.6, "dimensions_of_bonding": 3, "is_polar": false, "nearest_neighbours_Å": {"Ge–Te": 2.61, "Ag–Te": 2.73}, "neighbours": {"Ag": "4 Te at 2.73 Å [AgTe₄ tetrahedron, angles 99 to 115°]", "Ge": "4 Te at 2.61 Å [GeTe₄ tetrahedron, angles 105 to 118°]", "Te": "1 Ge at 2.61 Å and 2 Ag at 2.73 Å"}, "lowest_mixture_of_other_formulas": [{"formula": "Ag8GeTe6", "space_group": "Pna2_1", "share_of_atoms": 0.536, "formation_energy_eV_per_atom": -0.076, "structure_is_by_analogy": true}, {"formula": "Te", "share_of_atoms": 0.25}, {"formula": "GeTe", "space_group": "R-3m", "share_of_atoms": 0.214, "formation_energy_eV_per_atom": -0.069, "structure_is_from": "Alexandria"}], "energy_above_that_mixture_meV_per_atom": 96}, "structure": {"cell": {"a": 5.828, "c": 12.451}, "sites": [["Ag", "4d", 0, 0.5, 0.25], ["Ge", "2a", 0, 0, 0], ["Te", "8i", 0.2285, 0.2285, 0.3926]], "relaxed_in": "r²SCAN+rVV10", "before_relaxation": {"source": "a calculated one from the Alexandria database", "space_group": "I-42m", "cell": {"a": 5.921, "c": 12.557}, "sites": [["Ag", "4d", 0, 0.5, 0.25], ["Ge", "2a", 0, 0, 0], ["Te", "8i", 0.228, 0.228, 0.3926]]}}, "notes_on_the_results": {"notes": ["Through its 4 Te, Ag shares corners with 4 Ag (Ag–Te–Ag 98°) and 4 Ge. Through its 4 Te, Ge shares corners with 8 Ag.", "No lower state came from starting with parallel spins. The first, coarse run had moments, which died in the relaxation.", "Spin–orbit coupling's change in the states at the Fermi level is so large that it may come from a sharp peak in the density of states, and is then unreliable."], "on_the_method": {"known_error": "On compounds with a large volume per atom in our tests, it missed measured formation enthalpies by 0.06 eV per atom and volumes by 1.7% on average. Its competing phases and elements may have used any of our builds. Put on one zero, their energies agreed within 0.13 meV per atom in nine of ten, but about one magnetic run in fifty ended in another state."}}, "run_times": {"relaxation_and_ground_state": ["The learned potential PET-MAD, first guess at the structure, which DFT may not use (7 atoms): 15 s on 4 vCPUs (AMD EPYC).", "r²SCAN+rVV10 single point, 5 runs (7 atoms): from 10 s (147 k-points, light settings) to 21 s (400 k-points) on 4 vCPUs (Intel Xeon), summing to 82 s.", "r²SCAN+rVV10 relaxation, 2 runs (7 atoms, 200 k-points, spin-polarised, 6 steps): 13 to 37 s each on 16 vCPUs.", "r²SCAN+rVV10 single point with band energies (7 atoms, 200 k-points, bands at 111 k-points): 24 s on 16 vCPUs (Intel Xeon).", "r²SCAN+rVV10 single point with density of states (7 atoms, 5×5×5 k-mesh, 10×10×10 k-mesh for the density of states): 7 s on 16 vCPUs (AMD EPYC).", "r²SCAN+rVV10+SOC single point with density of states (7 atoms, 5×5×5 k-mesh, 10×10×10 k-mesh for the density of states): 19 s on 16 vCPUs (AMD EPYC).", "Together these used 33 vCPU-minutes."]}}